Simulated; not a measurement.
{"material": "amorphous Hf₆₅Zr₃₅ oxynitride with 39% N", "nominal_atomic_percent": {"Hf": 24.31, "N": 24.41, "O": 38.18, "Zr": 13.09}, "how_its_cells_were_made": "The learned potential PET-MAD-S 1.6 cooled 6 melts of about 98 atoms (starting temperature 4400 to 4500 K) at 98 to 290 K/ps, with its pressure corrected to DFT's, to 45% of their starting temperature, and then to 300 K in a few ps. VASP, in r²SCAN+rVV10 without spin, then relaxed each glass's atoms and volume at 0 K. Springs kept the hot anions from pairing. So fast a quench leaves more disorder than a real glass has, and the composition may really crystallise or unmix.", "cell": "Number 5 of 6. One cell's values scatter about the glass's.", "atoms_in_the_cell": {"Hf": 24, "N": 24, "O": 36, "Zr": 12}, "structure": {"method": "A learned potential's quench, last relaxed in r²SCAN+rVV10 by our DFT code.", "cubic_cell_side_angstrom": 10.8, "positions_angstrom": {"Hf": [[4.64, 4.95, 2.23], [10.43, 4.55, 5.99], [0.24, 2.01, 8.26], [9.98, 2.39, 3.51], [5.6, 4.58, 6.95], [3.61, 1.53, 7.41], [1.48, 4.52, 2.41], [0.29, 4.7, 9.85], [0.31, 8.77, 1.15], [7.84, 7.62, 5.68], [0.46, 7.64, 7.43], [7.1, 2.88, 1.52], [3.72, 3.32, 10.46], [8.21, 8.13, 9.37], [3.22, 6.7, 5.11], [3.15, 8.32, 2.61], [6.73, 7.98, 2.14], [2.52, 4.95, 7.62], [6.07, 0.53, 9.23], [0.14, 7.3, 4.19], [3.13, 6.57, 10.55], [5.22, 2.44, 4.29], [1.8, 10.22, 4.62], [7.59, 4.65, 4.43]], "N": [[9.36, 6.22, 5.07], [2.9, 10.52, 2.7], [1.25, 6.22, 8.97], [9.94, 3.92, 8.33], [6.54, 7.06, 8.81], [3.33, 8.72, 4.96], [3.38, 0.88, 5.35], [6.12, 3.86, 3.17], [1.35, 6.18, 6.13], [7.41, 8.73, 3.99], [2.88, 4.81, 0.94], [4.54, 10.41, 7.66], [3.76, 3.47, 6.56], [8.15, 4.36, 0.11], [7.16, 1.55, 10.63], [6.49, 3.25, 5.68], [6.68, 4.23, 8.58], [4.13, 6.24, 6.84], [0.58, 3.93, 4.22], [5.44, 3.84, 0.58], [9.04, 3.31, 5.22], [5.93, 1.24, 2.66], [3.37, 3.65, 3.51], [2.18, 7.91, 0.88]], "O": [[3.19, 1.72, 0.83], [9.18, 7.85, 7.57], [1.55, 10.41, 0.05], [0.57, 2.73, 1.83], [6.39, 0.6, 5.13], [2.0, 0.91, 8.33], [7.33, 6.16, 2.82], [1.74, 3.44, 9.37], [7.61, 9.72, 1.49], [6.69, 5.99, 5.74], [9.8, 8.91, 10.44], [10.01, 7.42, 2.32], [0.07, 5.26, 1.03], [9.91, 1.5, 9.85], [0.39, 8.79, 5.57], [1.81, 6.42, 3.4], [4.39, 6.67, 3.4], [1.09, 8.92, 3.17], [4.63, 10.43, 10.42], [4.99, 6.58, 0.76], [8.99, 0.76, 4.44], [4.62, 2.07, 9.06], [3.96, 5.04, 9.19], [10.45, 10.63, 1.65], [8.77, 3.96, 2.7], [7.55, 9.94, 9.45], [8.62, 1.46, 2.03], [3.7, 8.09, 9.3], [1.51, 9.06, 8.11], [1.21, 3.34, 6.78], [5.01, 9.06, 2.14], [9.89, 1.21, 6.96], [7.28, 1.52, 7.92], [6.28, 8.74, 6.48], [7.8, 7.08, 0.39], [0.93, 1.2, 3.99]], "Zr": [[8.93, 5.68, 1.57], [2.2, 2.8, 4.94], [4.89, 10.08, 5.64], [4.55, 0.23, 1.56], [8.15, 3.04, 9.24], [8.82, 0.2, 0.25], [7.55, 10.76, 3.32], [8.07, 1.69, 6.08], [5.05, 7.85, 7.84], [1.48, 0.9, 1.66], [2.78, 9.93, 9.36], [6.4, 5.44, 10.22]]}}, "density": {"method": "The volume that VASP's r²SCAN+rVV10 gave after the learned potential's quench.", "known_error": "It was 4% from the measured density (root mean square) in 45 oxide glasses and dense films.", "g_per_cm3": 8.29}, "thermal_conductivity": {"method": "Calculated by the harmonic theory of Allen and Feldman, in r²SCAN+rVV10 without spin, by our plane-wave PAW DFT code. That relaxed the cell's atoms again at its volume, to 0.003 eV/Å, and found its force constants by perturbation theory, at 500 eV and Γ. They were interpolated to 4×4×4 wavevectors, with the long-ranged forces of the Born charges. A mode's diffusivity sums its couplings to the others by the heat flux, and we gave that sum's delta function a Gaussian's standard deviation of 1.2 meV, which is four spacings of the lower half of the modes. The modes have Bose–Einstein statistics, and the structure is frozen at every temperature. Anharmonicity, the long free paths of sound waves, any electrons' heat and a film's interfaces are left out.", "known_error": "It usually reads low, and it failed its check on films. For about 55 bulk oxide glasses at room temperature, it gave a median 0.8 of the measured value, and 0.65 to 1.1 for eight in ten. About a quarter of those were measured as diffusivities, which we multiplied by our own heat capacities. For 19 oxide and nitride films the median was 0.8 too, but that range was 0.5 to 1.6, and it predicted the changes between one laboratory's films no better than assuming none. In–Zn and In–Ga–Zn oxides read 0.45 to 0.75, and no oxide of Hf or Zr could be checked. Other temperatures are nearly unchecked, and the cold values can be much lower still, as Si₃N₄'s was at 100 K.", "at_300_k_w_per_m_k": 0.818, "along_x_y_and_z_at_300_k_w_per_m_k": [0.826, 0.783, 0.844], "by_temperature_w_per_m_k": {"100 K": 0.397, "150 K": 0.55, "200 K": 0.668, "250 K": 0.754, "300 K": 0.818, "400 K": 0.897, "500 K": 0.942, "600 K": 0.969}}, "dielectric_response": {"method": "Perturbation theory in r²SCAN+rVV10 by our DFT code, on a shifted 2×2×2 mesh, with the ions' part from the harmonic modes at Γ. One soft mode can dominate that part in a cell.", "known_error": "These weren't themselves checked against measurements. In 356 oxide cells both constants were a median 2% above those of a method in VASP, whose static constant erred by about 25% against measured oxides. That one was 1.6 to 1.8 times too high for five of nine films with much La or Zr, and only 0.4 to 0.6 of the four highest measured constants, those of Nb₂O₅, SrTa₂O₆, LaLuO₃ and a bismuth borate.", "electronic_dielectric_constant": 5.72, "static_dielectric_constant": 22.6, "mean_born_charges_e": {"Hf": 4.9, "N": -3.32, "O": -2.71, "Zr": 5.0}}, "notes_on_the_results": {"remarks": ["2 of the 6 melts showed Bragg peaks at first, and ended amorphous only when cooled again, faster."]}, "run_times": ["r²SCAN+rVV10 relaxation, perturbation theory with a field and Allen–Feldman sums in our DFT code (96 atoms): 944 s on 16 vCPUs (AMD EPYC)."]}